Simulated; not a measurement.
{"formula": "BiCu6O8", "space_group": "Fm-3m", "property": "refractive index and optical absorption", "method": {"name": "r²SCAN by independent particles, moved to HSE06's gap, without excitons, local fields, phonons or spin–orbit coupling", "program": "dft", "known_error": "In our test on PbTe, whose gap spin–orbit coupling nearly closes, this method falsely made it a solar cell of 28% efficiency."}, "notes": ["Spin–orbit coupling, which is left out, may change the gap and this spectrum.", "The onsets share the error of HSE06's gap. In our tests on nine magnetic oxides of copper, HSE06's gap was always wider than the measured one, by 1.4 eV on average.", "The remaining notes are on the crystal's structure and ground state.", "r²SCAN binds monovalent Cu in oxides too weakly against divalent Cu and the metal, by about 0.1 eV for each Cu atom in our test against measurement. So it makes Cu₂O unstable against CuO and Cu, though the real one is stable.", "r²SCAN can choose the wrong magnetic order, or give one to a crystal that really has none."], "caution": "Some of these results are doubtful; see the notes after them.", "values": {"refractive_index_at_long_wavelengths": 2.9, "electronic_permittivity": 8.39, "refractive_index_at_589_nm": 2.58, "abbe_number": null, "onset_of_direct_absorption_at_1_per_μm_eV": 1.28, "onset_above_band_gap_eV": 0.65, "onset_of_direct_absorption_at_10_per_μm_eV": 1.33, "direct_absorption_at_589_nm_per_μm": 36, "efficiency_of_an_ideal_solar_cell_0.5_μm_thick_by_direct_absorption_percent": 12.7}, "structure": {"cell": {"a": 9.303}, "sites": [["Bi", "4a", 0, 0, 0], ["Cu", "24d", 0, 0.25, 0.25], ["O", "32f", 0.1447, 0.1447, 0.1447]], "relaxed_in": "r²SCAN", "starting_structure": "a calculated one, made by putting other elements into a structure from the Materials Project or the Crystallography Open Database and relaxing it with the learned potential PET-OMat"}, "ground_state": {"method": "r²SCAN", "program": "dft", "energy_above_hull_meV_per_atom": 67, "magnetic_order": "antiferromagnetic"}, "notes_on_the_results": {"notes": ["Spin–orbit coupling takes much of r²SCAN's gap, so this spectrum, which lacks it, may be far from the real one.", "Every transition is moved up by 0.92 eV, which makes the least direct gap 1.10 eV, as in HSE06. The band gap in HSE06 is 0.63 eV, and without phonons nothing is absorbed between the two.", "The transition across r²SCAN's least direct gap is forbidden or nearly so: its Kane energy 2|p|²/m is under 0.01 eV. The first transition at that point whose mean Kane energy is 1 eV or more lies 2.72 eV higher.", "The polarisations' onsets lie close together: their spread, from where one reaches 1 per μm to where all do, is 0.05 eV.", "Up to 8 eV, the mean ε₂, smoothed, has peaks of 9.2 at 1.4 eV, 9.1 at 2.0 eV, 8.7 at 3.6 eV and 4.8 at 6.8 eV.", "Light of 589 nm lies above the direct gap, so the index there is the real part of a complex one, which we haven't tested and which can change fast with the wavelength. The mean index doesn't rise from 656 nm to 486, where it is 3.50 and 2.48, so it has no Abbe number.", "Sunlight (AM1.5G) offers 61.3 mA/cm² above the band gap of 0.63 eV, of which a film 500 nm thick on a mirror, with no reflection at its front, absorbs 39.7 by direct transitions. With only the radiative loss of a perfect absorber with that gap, a film's efficiency would be 12.7%. With so indirect a gap a real film also absorbs with a phonon's help, as silicon does, and could be far more efficient. That is as uncertain as the absorption near the edge.", "The shift exceeds the gap that it corrects, so the strength of the absorption near the edge is uncertain. Where that absorption is strong, the index is uncertain too, even at long wavelengths. In a magnet one shift for all transitions is crude, and those within an ion's own shell, which colour many such crystals, are missing. Its magnetic order, with its orbitals, has less symmetry than the given structure, and so adds to any difference between polarisations. Domains, or warmth, would average that part out. With Bi, spin–orbit coupling could lower the edge by as much as 1.2 eV. If p, d or f levels of Bi form a band edge, spin–orbit coupling mixes them, which can brighten a weak or forbidden transition, though not one that parity forbids.", "The order of its spins splits polarisations that the given structure makes alike, so the spread of the onsets is unsure, and the birefringence may owe something to that order.", "The remaining notes are on the crystal's structure and ground state.", "In its magnetic order, a distortion strains the crystal by up to 0.3% and shifts atoms by up to 0.02 Å, which is averaged out in the structure that is given.", "Without a U, the gap in r²SCAN of a compound with moments on an open d shell can be several times too narrow."]}, "run_times": {"this_property": ["HSE06 single point with band energies (30 atoms, 32 k-points, bands at 2 k-points, spin-polarised): 2.1 min on 32 vCPUs (AMD EPYC).", "PBEsol+U single point, 2 runs (30 atoms, 8 k-points, spin-polarised): 9 to 13 s each on 4 vCPUs (AMD EPYC).", "PBEsol+U search for the lowest filling of the orbitals (30 atoms, 8 k-points, spin-polarised, light settings): 37 s on 4 vCPUs (AMD EPYC).", "HSE06 single point with band energies (30 atoms, 32 k-points, bands at 2 k-points, spin-polarised): 5.7 min on 32 vCPUs (AMD EPYC).", "r²SCAN single point with independent-particle optics, 2 runs (30 atoms, 216 k-points, spin-polarised): 86 s (1 k-point for the optics, 35 empty bands) and 20 min (88 empty bands) on 16 vCPUs (AMD EPYC).", "Together these used 9.9 vCPU-hours."]}}